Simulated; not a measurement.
{"material": "amorphous Hf₅₈Si₃₄Ta₈ oxide", "family": "amorphous high-κ oxides", "design": {"base": "Hf", "second": "Si", "second_percent": 34, "third": "Ta", "third_percent": 8, "fourth": null, "fourth_percent": 0, "nitrogen": 0}, "nominal_atomic_percent": {"Hf": 19.08, "O": 67.11, "Si": 11.18, "Ta": 2.63}, "method": "One cell of this glass, which learned potentials quenched from the melt and DFT then relaxed. One cell's values scatter about the glass's. Springs kept the hot anions from pairing. So fast a quench leaves more disorder than a real glass has, and the composition may really crystallise or unmix. VASP then calculated the cells in r²SCAN+rVV10 at one k-point, without spin. A cell counts as relaxed if no force is over 0.15 eV/Å. A learned potential proposes how the ions follow a strain or a field, and directions in which it slides are pinned. That can leave one cell's modulus a fifth too high. The moduli are Voigt's averages, an upper bound. Neighbours are counted within 1.32 times the cation's usual distance to its three nearest anions, and their means are over the cations. The mean bond length averages each kind of bond's median. The formation energy is from the elements' crystals and molecules, whose runs had their own cutoff and k-meshes, with no correction. The electrons' responses are plain r²SCAN's. The spectrum is of independent electrons on a finer mesh, with the empty bands raised by HSE06's shift. Tauc's line is fitted where α is 30,000 to 200,000 per cm, and no gap is given where it ends well below the cells' lowest transitions. The index is at 633 nm, from ε∞ in a finite field, with that spectrum's dispersion.", "check_against_measurements": {"summary": "Against measurements on dense films and bulk glasses of oxides and oxynitrides, this method's mean error, and its root-mean-square error in a change, were: density 1% low and 5% (45 cases); Young's modulus 18% low and 21% (29 cases); index 1% high and 3% (34 cases); dielectric constant κ 3% low and 37% (76 cases); Tauc gap 13% low and 23% (31 cases, and 1 with no value). Over amorphous materials of all sorts, they were 1% high and 2% for 50 bond lengths, and 1% high and 13% for 53 coordination numbers. No formation energy or thermal conductivity was compared.", "properties": {"density": {"bar": "met", "least_change_taken_as_resolved": "12%"}, "Young's modulus": {"bar": "missed, with an error in a change of 21% (23% among films), against a bar of 11% and 64% for predicting no change", "least_change_taken_as_resolved": "26%"}, "refractive index": {"bar": "missed, with an error in a change of 4.1% among films, against a bar of 3.5% and 19% for predicting no change", "least_change_taken_as_resolved": "7%"}, "dielectric constant κ": {"bar": "missed, with an error in a change of 37% (45% among films), against a bar of 15% and 90% for predicting no change", "least_change_taken_as_resolved": "57%"}, "Tauc gap": {"bar": "missed, with an error in a change of 23%, against a bar of 9% and 39% for predicting no change", "least_change_taken_as_resolved": "26%"}, "mean bond length": {"bar": "missed, with an error in a change of 2.7% among films, against a bar of 2% and 22% for predicting no change", "least_change_taken_as_resolved": "4%"}, "mean coordination number": {"bar": "missed, with an error in a change of 13% (15% among films), against a bar of 10% and 69% for predicting no change", "least_change_taken_as_resolved": "17%"}}}, "atoms_in_the_cell": {"Hf": 20, "O": 69, "Si": 12, "Ta": 2}, "density_g_per_cm3": 6.631, "youngs_modulus_gpa": 100.654, "mean_coordination": 5.412, "mean_bond_length_angstrom": 1.964, "formation_energy_ev_per_atom": -3.378, "static_dielectric_constant": 11.787, "refractive_index": 1.873, "tauc_gap_ev": 4.913, "bulk_modulus_gpa": 82.836, "shear_modulus_gpa": 38.788, "electronic_dielectric_constant": 3.42, "hse06_gap_between_levels_at_gamma_ev": 4.921, "failures": [], "structure_from_the_learned_potential": {"cubic_cell_side_angstrom": 11.058, "positions_angstrom": {"Hf": [[7.039, 3.437, 4.155], [9.44, 8.09, 0.028], [8.421, 7.187, 3.478], [10.769, 1.517, 5.316], [5.509, 9.172, 2.583], [1.326, 6.465, 5.834], [7.446, 10.174, 8.554], [6.09, 7.457, 10.231], [7.599, 10.61, 4.655], [7.582, 2.361, 7.25], [0.519, 3.855, 10.784], [10.285, 4.167, 3.308], [5.55, 4.001, 1.041], [10.758, 9.448, 4.95], [4.921, 5.924, 3.342], [9.3, 4.874, 6.248], [10.976, 0.949, 8.297], [0.953, 10.033, 1.471], [4.873, 4.961, 8.792], [7.869, 4.858, 9.566]], "O": [[5.964, 5.378, 10.724], [3.928, 1.999, 7.9], [0.1, 5.388, 7.373], [6.547, 4.842, 2.577], [6.321, 3.35, 8.804], [1.733, 6.877, 2.737], [10.2, 10.041, 0.427], [4.035, 7.764, 3.544], [8.804, 8.721, 4.769], [7.145, 1.545, 5.257], [9.046, 9.173, 7.897], [9.638, 3.148, 5.058], [10.178, 3.246, 1.107], [1.439, 5.307, 9.686], [5.128, 1.956, 0.517], [10.984, 5.319, 4.914], [6.645, 10.152, 6.631], [7.961, 9.736, 10.61], [8.523, 2.949, 2.778], [5.495, 8.135, 0.879], [0.238, 7.488, 0.632], [2.898, 5.442, 4.892], [0.712, 2.766, 3.673], [5.175, 4.414, 4.694], [7.315, 3.973, 6.107], [10.89, 7.936, 6.384], [1.947, 0.313, 8.283], [7.683, 3.535, 0.228], [4.115, 3.548, 10.068], [0.964, 2.161, 6.876], [7.26, 10.117, 2.837], [2.394, 6.975, 7.406], [9.386, 1.434, 7.05], [3.05, 9.108, 8.794], [6.601, 5.879, 8.415], [6.045, 8.975, 8.996], [4.751, 10.92, 2.052], [11.043, 9.211, 3.032], [10.079, 5.007, 9.932], [8.487, 5.256, 4.275], [6.468, 7.326, 3.481], [4.03, 4.646, 7.099], [0.968, 4.854, 1.46], [8.102, 6.872, 10.214], [3.243, 1.986, 2.579], [5.783, 2.38, 2.812], [0.166, 10.793, 6.43], [4.564, 8.344, 6.761], [1.786, 0.796, 4.657], [4.311, 6.918, 9.147], [8.813, 3.838, 8.047], [2.594, 9.39, 2.387], [3.929, 10.864, 6.366], [5.492, 9.809, 4.594], [8.76, 6.635, 7.015], [10.179, 6.108, 2.565], [1.72, 8.299, 4.843], [9.591, 0.132, 4.45], [4.044, 0.251, 9.879], [3.301, 2.74, 5.48], [4.096, 5.033, 1.829], [8.542, 1.092, 0.847], [10.557, 7.365, 8.954], [0.994, 0.812, 2.071], [9.299, 0.423, 9.429], [0.444, 2.219, 9.723], [1.701, 10.304, 10.676], [6.572, 0.977, 8.628], [8.538, 7.865, 1.659]], "Si": [[2.698, 10.501, 9.468], [4.708, 1.426, 2.055], [3.802, 4.274, 5.576], [5.098, 9.747, 6.146], [8.676, 2.668, 1.177], [3.591, 7.852, 7.992], [8.998, 10.965, 10.932], [2.467, 8.156, 3.391], [9.741, 7.79, 7.53], [1.803, 1.61, 3.21], [0.547, 6.385, 1.785], [0.121, 5.82, 8.937]], "Ta": [[4.944, 1.881, 9.491], [2.722, 1.273, 6.574]]}}, "structure_relaxed_by_dft": {"cubic_cell_side_angstrom": 11.039, "positions_angstrom": {"Hf": [[7.04, 3.445, 4.152], [9.421, 8.078, 0.011], [8.421, 7.192, 3.473], [10.743, 1.539, 5.312], [5.53, 9.135, 2.574], [1.324, 6.456, 5.815], [7.43, 10.157, 8.538], [6.082, 7.438, 10.2], [7.606, 10.582, 4.643], [7.557, 2.363, 7.23], [0.558, 3.84, 10.774], [10.276, 4.172, 3.286], [5.536, 3.996, 1.031], [10.759, 9.441, 4.957], [4.908, 5.911, 3.338], [9.284, 4.873, 6.236], [10.939, 0.931, 8.288], [0.929, 9.999, 1.46], [4.856, 4.948, 8.779], [7.864, 4.86, 9.54]], "O": [[5.952, 5.372, 10.693], [3.917, 1.985, 7.888], [0.109, 5.38, 7.356], [6.528, 4.844, 2.565], [6.304, 3.347, 8.783], [1.725, 6.878, 2.76], [10.147, 10.026, 0.46], [4.038, 7.757, 3.533], [8.789, 8.718, 4.789], [7.142, 1.552, 5.247], [9.056, 9.176, 7.895], [9.603, 3.156, 5.031], [10.172, 3.228, 1.07], [1.467, 5.297, 9.676], [5.133, 1.935, 0.522], [10.964, 5.312, 4.9], [6.644, 10.15, 6.621], [7.92, 9.71, 10.595], [8.514, 2.976, 2.759], [5.477, 8.09, 0.879], [0.246, 7.504, 0.642], [2.899, 5.433, 4.871], [0.707, 2.763, 3.656], [5.17, 4.383, 4.682], [7.307, 3.984, 6.1], [10.87, 7.917, 6.368], [1.94, 0.316, 8.269], [7.665, 3.545, 0.222], [4.108, 3.537, 10.071], [0.953, 2.16, 6.863], [7.285, 10.088, 2.818], [2.381, 6.956, 7.396], [9.367, 1.442, 7.038], [3.047, 9.097, 8.769], [6.581, 5.879, 8.401], [6.027, 8.961, 8.965], [4.761, 10.892, 2.079], [11.011, 9.175, 3.034], [10.086, 4.994, 9.915], [8.468, 5.265, 4.265], [6.466, 7.31, 3.471], [4.016, 4.632, 7.078], [0.944, 4.852, 1.486], [8.092, 6.862, 10.176], [3.238, 1.977, 2.573], [5.785, 2.382, 2.811], [0.176, 10.782, 6.445], [4.566, 8.317, 6.743], [1.751, 0.771, 4.64], [4.302, 6.904, 9.132], [8.802, 3.824, 8.028], [2.58, 9.394, 2.384], [3.927, 10.837, 6.335], [5.514, 9.764, 4.578], [8.746, 6.619, 7.04], [10.158, 6.121, 2.573], [1.733, 8.303, 4.851], [9.593, 0.135, 4.455], [4.014, 0.251, 9.887], [3.278, 2.723, 5.46], [4.078, 5.031, 1.818], [8.484, 1.097, 0.853], [10.562, 7.358, 8.947], [0.987, 0.807, 2.045], [9.271, 0.42, 9.431], [0.448, 2.214, 9.7], [1.645, 10.267, 10.634], [6.557, 0.972, 8.636], [8.511, 7.826, 1.632]], "Si": [[2.68, 10.478, 9.455], [4.713, 1.417, 2.064], [3.794, 4.253, 5.556], [5.102, 9.721, 6.129], [8.662, 2.675, 1.163], [3.586, 7.833, 7.975], [8.949, 10.943, 10.935], [2.473, 8.161, 3.392], [9.732, 7.782, 7.53], [1.79, 1.598, 3.196], [0.546, 6.398, 1.794], [0.146, 5.809, 8.925]], "Ta": [[4.94, 1.871, 9.488], [2.706, 1.256, 6.574]]}}, "run_times": ["melt and quench on the learned potential PET-MAD-S 1.6 (with VASP's single points, to correct its pressure), 6 runs (97 to 104 atoms): 3,607 to 11,008 s each on 4 vCPUs (AMD EPYC, Intel Xeon).", "r²SCAN+rVV10 relaxation in VASP, 6 runs (97 to 104 atoms): 282 to 589 s each on 16 vCPUs (AMD EPYC, Intel Xeon).", "r²SCAN response to a field in VASP, 4 runs (97 to 104 atoms): 1,844 to 4,782 s each on 16 vCPUs (AMD EPYC).", "r²SCAN+rVV10 force constants in VASP, 4 runs (97 to 104 atoms): 622 to 892 s each on 16 vCPUs (AMD EPYC).", "r²SCAN+rVV10 elastic constants in VASP, 6 runs (97 to 104 atoms): 1,134 to 1,559 s each on 16 vCPUs (AMD EPYC).", "HSE06 levels in VASP, 4 runs (97 to 104 atoms): 185 to 827 s each on 16 vCPUs (AMD EPYC).", "r²SCAN optical spectrum in VASP, 4 runs (97 to 104 atoms): 738 to 924 s each on 16 vCPUs (AMD EPYC)."]}